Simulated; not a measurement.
{"formula": "AuAsOS", "space_group": "P2_1", "property": "point defect", "of": {"defect": "S on As's site", "site": ["As", "2a", 0.0335, 0.7502, 0.5926]}, "method": {"name": "HSE06 supercell at one k-point, with the atoms held where r²SCAN left them after a search in PBEsol, and corrected for its size", "program": "VASP 6.6.1, with our DFT code for the band gap and the permittivities, and pydefect 0.10.1 for the correction"}, "notes": ["Charges from +1 to −1 were calculated, in a supercell of 64 atoms whose images lie 11.3 Å apart. There, at one mean-value k-point, away from Γ, VASP relaxed eleven defect structures with PBEsol, and then, with r²SCAN, the best at each charge that the defect held. A relaxation stops, often at its first step in the second functional, once it is predicted to gain under 4 meV more in the first or 8 meV in the second, and that gain is counted. One that runs out of steps may have up to 50 meV left. The size correction (after Kumagai and Oba) uses a static permittivity of 6.1 to 8.6 by axis. Of two sites it is on the one that is lowest at a charge of +1, by 0.24 eV in PBEsol. Its other charges were started only there, and on another site its levels may differ.", "Only the nearest neighbours are listed, so longer bonds may be left out.", "The remaining notes are on the crystal's structure and ground state.", "In our tests on compounds of Rh, Ir, Pd, Pt or Au with oxygen or a halogen, the gap in r²SCAN was typically 30 to 50% narrower than HSE06's, which may itself be too wide.", "With spin–orbit coupling a gap in r²SCAN is usually too narrow, so it needn't be nearer the real one than the gap without."], "caution": "Some of these results are doubtful; see the notes after them.", "values": {"host_band_gap_eV": 2.87, "stable_charges": [1, 0, -1], "transition_levels": [{"charges": "+1/0", "above_valence_band_eV": 1.49, "below_conduction_band_eV": 1.37}, {"charges": "0/-1", "above_valence_band_eV": 2.03, "below_conduction_band_eV": 0.84}]}, "structure": {"cell": {"a": 6.607, "b": 4.559, "c": 12.325, "beta": 98.16}, "sites": [["Au", "2a", 0.0544, 0, 0.1866], ["Au", "2a", 0.3406, 0.2102, -0.0003], ["As", "2a", 0.0335, 0.7502, 0.5926], ["As", "2a", 0.452, 0.3899, 0.7046], ["O", "2a", 0.0804, -0.077, 0.466], ["O", "2a", 0.2971, 0.6286, 0.6151], ["S", "2a", 0.2229, 0.2003, 0.8141], ["S", "2a", 0.3598, 0.2465, 0.1874]], "relaxed_in": "r²SCAN", "starting_structure": "a calculated one from the Open Quantum Materials Database"}, "ground_state": {"method": "r²SCAN", "program": "our DFT code", "energy_above_hull_meV_per_atom": 65, "magnetic_order": "none"}, "notes_on_the_results": {"notes": ["VASP then ran HSE06 on three of the defect's structures and on the perfect cell, with the atoms held. Those are the states that were stable in r²SCAN or might become so, and the hybrid hasn't tested any other charge. The valence-band top is the perfect cell's highest level, moved by r²SCAN's step from its k-point to the true top, and the gap of 2.9 eV is HSE06's by our DFT code. These values leave out spin–orbit coupling, which narrows the ground state's gap by 0.14 eV.", "As the Fermi level rises through the gap, the defect's charge goes from +1 to 0, then −1. (+1/0) lies 1.49 eV above the valence-band top and 1.37 eV below the conduction-band bottom. (0/−1) lies 2.03 eV above the valence-band top and 0.84 eV below the conduction-band bottom.", "Counting from the valence-band top, the study from r²SCAN's energies, in the same gap, has (+1/0) at 1.43 eV; (0/−1) at 1.81 eV.", "At a charge of +1, it has 3 O at 1.53 to 1.58 Å, where As had 3 O at 1.78 to 1.81 Å, and lies 0.3 Å off the site. At a charge of 0, with one unpaired electron and 73% of the atoms' spin on one As, it has 3 O at 1.45 to 1.63 Å, where As had 3 O at 1.78 to 1.81 Å, and lies 0.3 Å off the site. At a charge of −1, it has 2 O at 1.58 to 1.63 Å, where As had 3 O at 1.78 to 1.81 Å (of which 1 O is now 3.88 Å away), and lies 1.8 Å off the site, and one O atom has moved 1.3 Å off its site.", "At a charge of +1, HSE06 leaves a force of 1.1 eV/Å, net of any in the perfect cell, on an atom, so that state might gain up to some tenths of an eV by relaxing.", "At a charge of +1 and −1 at least one starting structure didn't settle, or rearranged the whole cell, and is left out.", "HSE06 often makes so wide a gap too narrow, by a few tenths of an eV or, in the widest, by over 2 eV, so levels may lie further from one edge or both than is given, and one just inside the true gap may be missed.", "The remaining notes are on the crystal's structure and ground state.", "The crystal's relaxation moved far from the starting structure."], "on_the_method": {"known_error": "This sort of defect wasn't checked systematically, but donors' levels deeper than 0.1 eV were 0.3 eV from measured ones on average, and anion vacancies' 0.5 eV."}}, "run_times": {"this_property": ["Our DFT code, r²SCAN single point (16 atoms, 32 k-points): 29 s on 4 vCPUs (Intel Xeon).", "Our DFT code, HSE06 single point with band energies (16 atoms, 32 k-points, bands at 6 k-points): 2.5 min on 16 vCPUs (AMD EPYC).", "Our DFT code, r²SCAN single point with band energies (16 atoms, 70 k-points, bands at 4 k-points): 69 s on 4 vCPUs (Intel Xeon).", "Our DFT code, r²SCAN DFPT Γ-point phonons, permittivity and Born charges with their ground state (16 atoms, 40 k-points, further k-points of its own for the field's response): 53 s on 16 vCPUs (AMD EPYC).", "pydefect, finite-size charge corrections, 12 runs: 1 to 3 s each on 4 vCPUs, summing to 27 s.", "Its runs, timed or not, include those on the perfect crystal, and the semilocal search for the defect's structures."]}}